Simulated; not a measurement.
{"formula": "NdTa7O19", "space_group": "P-6c2", "property": "orbital make-up of the electronic states", "method": {"name": "r²SCAN, with Löwdin's projections of the states", "program": "our DFT code", "known_error": "In our tests on 61 crystals, our DFT code and VASP agreed within 0.05 eV on a centre and 1 point on a share nine times in ten, but another choice of orbitals often changes a share by 10 to 60% of itself, and typically moves a centre by 0.1 eV, or by 0.3 for an early metal's d and 0.7 for a metal's p."}, "notes": ["Our DFT code projects the states on free atoms' orbitals, made orthogonal by Löwdin's method, and our own script averages over energy, so counts and shares are approximate.", "A shell's centre is the mean energy of the middle 80% of its filled states, over all its element's atoms, and its marks are the means around their 10% and 90% points. Its count includes its share of the bonds, so a formally empty shell has one too.", "What a shell has below the lowest energy that is counted, as in the 2s bands of N, O and F, is left out, so its count can be short.", "Energies are from the valence-band top, and states are counted down to −12 eV. A shell may have gaps between its marks, so its centre is a mean and needn't be a level. Weight in a distant band can pull a mark far out, and the centre too.", "The shares of the highest filled and the lowest empty state are means over any states that are degenerate with them. Those within 0.3 eV can differ, since a flatter band nearby can outweigh that state.", "The rest of the states lies in shells that aren't named, such as most elements' outer s, or in no orbital, as between the atoms. Most metals' empty p shells aren't projected on, so their neighbours' counts and shares take in part of that weight.", "The d shell of Nd is wide enough to take in part of the neighbours' states, so its weight in the filled states can be too high.", "These states are calculated without spin–orbit coupling, which would split Ta 5d.", "The remaining notes are on the crystal's structure and ground state.", "Nd is calculated as trivalent, with its 4f electrons held in the core, so their moment and levels are left out. Its PAW file is pslibrary's, regenerated with an added f projector that was set by agreement with VASP.", "The gap in r²SCAN is usually too narrow, but the 4f levels that are left out, above all Pr's and Tb's, can really lie inside a wide gap, and make the real one narrower still.", "With spin–orbit coupling a gap in r²SCAN is usually too narrow, so it needn't be nearer the real one than the gap without.", "The ground state's values with spin–orbit coupling are our DFT code's without it, plus the changes that VASP finds in r²SCAN, since our DFT code can't add it with our PAW files that hold 4f electrons in the core."], "caution": "The crystal's structure or ground state is in some doubt; see the notes after the results.", "structure": {"cell": {"a": 6.232, "c": 19.981}, "sites": [["Nd", "2a", 0, 0, 0], ["Ta", "2c", "1/3", "2/3", 0], ["Ta", "12l", 0.0266, 0.3345, 0.1561], ["O", "4g", 0, 0, 0.1319], ["O", "4h", "1/3", "2/3", 0.1677], ["O", "6k", 0.0431, 0.2896, 0.25], ["O", "12l", 0.0976, 0.3855, 0.057], ["O", "12l", 0.4205, 0.0874, 0.6536]], "relaxed_in": "r²SCAN", "starting_structure": "a measured one from the Crystallography Open Database"}, "values": {"filled_shells": {"Nd 5d": {"electrons_per_atom": 1.1, "centre_eV": -2.8, "lower_mark_eV": -5.0, "upper_mark_eV": -1.0}, "Ta 5d": {"electrons_per_atom": 2.3, "centre_eV": -3.77, "lower_mark_eV": -5.5, "upper_mark_eV": -1.6}, "O 2p": {"electrons_per_atom": 4.9, "centre_eV": -2.39, "lower_mark_eV": -5.0, "upper_mark_eV": -0.5}}, "shares_within_0.3_eV_of_the_valence_band_top_percent": {"O 2p": 97, "Ta 5d": 2, "the rest": 2}, "shares_within_0.3_eV_of_the_conduction_band_bottom_percent": {"Ta 5d": 89, "O 2p": 8, "Nd 5d": 1, "the rest": 2}, "shares_of_the_highest_filled_state_percent": {"O 2p": 98, "the rest": 1}, "shares_of_the_lowest_empty_state_percent": {"Ta 5d": 91, "O 2p": 7, "Nd 5d": 1, "the rest": 1}}, "ground_state": {"method": "r²SCAN", "program": "our DFT code", "energy_above_hull_meV_per_atom": 0, "magnetic_order_without_4f_moments": "none"}, "notes_on_the_results": {"notes": ["The remaining notes are on the crystal's structure and ground state.", "Learned potentials relaxed some other structures of this formula and put them higher, and DFT didn't calculate them, so one may still be lower.", "The ground state's band edges weren't searched for again with spin–orbit coupling, so its gap with that may be too wide."]}, "run_times": {"this_property": ["Our DFT code, r²SCAN single point with density of states (54 atoms, 75 k-points, 363-point k-mesh for the density of states): 2.6 min on 16 vCPUs (AMD EPYC)."]}}